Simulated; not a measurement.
{"layers_of": "CH3O", "formula": "CH3O", "series": "Only the coverage changes.", "face": "Mo(111)", "about": "Part of a network of reactions for the thermal atomic layer deposition of Mo on itself. The slab was cut from the crystal at rev-vdW-DF2's lattice (a = 3.149 Å), and is 9.7 Å thick, with its lowest 50% of atoms held. In rev-vdW-DF2 its surface energy is 8% above that of the lowest face that was tried, (110). In rev-vdW-DF2's tests of this slab with Cl, CO and an adatom, a finer k-mesh than the energies' moved an energy of adsorption by up to 0.03 eV (1.5%), a wider cell (where the site was the same) by 0.010 eV (0.6%), and more held layers by 0.06 eV (3.7%), where the percentages are of those energies' mean size.", "method": "Plane-wave PAW DFT in our DFT code. rev-vdW-DF2 made the structures and vibrations, from starts that learned potentials proposed, and r²SCAN+rVV10, optB88-vdW and RPBE are single points on those structures. optB88-vdW is close kin to rev-vdW-DF2, so their agreement shows little. RPBE has no dispersion, so it binds large fragments too weakly, to the slab and to each other. A star marks what is adsorbed. Energies are electronic, with no zero-point energy unless they say so. PET-MAD ran with D3 dispersion. The slab is Mo84, with its lowest 42 atoms held, in a cell of 1.20 nm² by 27.5 Å, with a dipole correction. Its k-mesh is 2×2 shifted for structures and 3×3 shifted for energies, which are extrapolated from a Gaussian smearing of 0.2 eV. Each energy had a search for lower electronic states. rev-vdW-DF2's also tested for a magnet, and the other methods have spin only where it found one. Each layer is the lowest that was found with every copy whole and touching the slab, and with no atom of the slab over about 1.8 Å from its site. It has to repeat with the cell, so an order that doesn't fit is missed. Copies may not come within bonding distance, of about 1.25 single bonds, except by metal, Si or B atoms, or as bare P. Nothing here tests a layer against breaking up, or against a compound of the film.", "known_errors": ["Against 9 binding energies of H, O and small molecules on Ru, Rh and Ir, derived from measurements, the mean absolute error was 0.33 eV (29% of the mean size) in rev-vdW-DF2, 0.49 (43%) in r²SCAN+rVV10, 0.33 (29%) in optB88-vdW and 0.29 (25%) in RPBE. In rev-vdW-DF2, all of them were too strong. RPBE's error is mostly that of NH₃ and two alkanes, which it binds too weakly or not at all. In rev-vdW-DF2, 7 differences between them of over 0.2 eV (0.61 on average) were 25% off, and 100% had the right sign. So rev-vdW-DF2 missed our pass mark (0.2 eV and 25%, with differences under 50% off and 85% right in sign). Trends between faces are barely tested. No measured case had a halogen, a precursor or a large ligand, or was on Mo or a compound.", "Against the 7 densest layers seen in vacuum on Ru and Rh, the mean absolute error was 0.10 of a layer (17% of the mean size) in rev-vdW-DF2, 0.14 (23%) in r²SCAN+rVV10, 0.10 (17%) in optB88-vdW and 0.08 (14%) in RPBE. Ours end where one more molecule binds by under 30 kT, partly at assumed temperatures, and Cl's and Br's were 56% and 31% too dense in rev-vdW-DF2, though slow sticking may limit the measured ones. Against 2 measured falls of binding with coverage on Ru, the mean absolute error was 0.18 eV (41% of the mean size) in rev-vdW-DF2, 0.15 (34%) in r²SCAN+rVV10, 0.18 (40%) in optB88-vdW and 0.07 (16%) in RPBE. So rev-vdW-DF2 met our pass mark (20% in the layers, and 0.2 eV and 50% in the falls). No measured case was of a large ligand, or on Mo or a compound.", "For 42 random fragments and faces, a search twice as long from another seed differed by 0.010 eV a copy on average over 216 counts (4% of their mean change with coverage), and 0.24 at worst, where no atom of the slab had moved by over 0.8 Å. Where one had, it was 0.037 eV a copy on average over 69 counts (11% of their mean change with coverage), and 0.23 at worst.", "In 54 random cases with no spin in the narrower cells, VASP's r²SCAN+rVV10 gave the changes in a copy's mean energy with coverage within 0.011 eV of this program's on average (2.4% of their mean size), and 0.05 eV at worst."], "search": "At each count the learned potential PET-MAD began 80 to 96 relaxations, of ordered and random arrangements and of changes to the lowest. Another learned potential also ranked the lowest, with short anneals. DFT relaxed up to 5 of each count, and a lower one may exist.", "reaction": "CH4(g) + H2O(g) → CH3O* + 1.5 H2(g)", "how_to_read": "A further copy's energy is the mean for those added since the row before. Structures have z from the clean slab's highest atom, and leave out H. Distances between copies leave out H. Only the last listed copy vibrates, with everything else still, and it needn't be a typical one.", "clean_face_in_rev-vdW-DF2": {"sides_Å": [[11.78, 0.0], [-5.89, 10.2]], "repeats_of_its_smallest_cell": 7, "work_function_eV": 4.27, "highest_atoms_Å": "Mo 2.52 6.31 -1.44; Mo 5.88 3.40 -1.44; Mo 9.25 0.48 -1.44; Mo -1.69 4.86 -1.44; Mo 1.68 1.94 -1.44; Mo -0.85 9.23 -1.44; Mo 6.72 7.77 -1.44; Mo -0.01 6.80 -0.72; Mo 3.36 3.88 -0.72; Mo 6.73 0.97 -0.72; Mo 7.57 5.34 -0.72; Mo -0.85 2.43 -0.72; Mo -3.37 9.71 -0.72; Mo 4.20 8.26 -0.72; Mo 1.67 8.74 0.00; Mo 5.04 5.83 0.00; Mo 8.41 2.91 0.00; Mo -2.53 7.28 0.00; Mo 0.83 4.37 0.00; Mo 4.20 1.45 0.00; Mo -0.01 0.00 0.00"}, "layers": [{"copies": 1, "per_nm²": 0.8, "each_further_copy_eV": {"rev-vdW-DF2": -0.29, "r²SCAN+rVV10": -0.34, "optB88-vdW": -0.39, "RPBE": 0.44, "range": "0.83 eV, 227% of their mean size (0.10 eV without RPBE)", "signs": "differ, but only by RPBE's"}, "in_rev-vdW-DF2": {"copies_by_their_bonds": {"O to 2 Mo": 1}, "bonds_to_the_slab_Å": {"O–Mo": "2.10 to 2.14"}, "mean_bader_charge_e": -0.64, "work_function_eV": 3.98, "largest_move_of_a_slab_atom_Å": 0.1, "the_last_copy's_wavenumbers_cm-1": "67 105 137 181 314 349 1007 1109 1134 1399 1417 1432 2783 2928 2969", "structure_Å": "C 6.36 1.91 2.39; O 5.85 1.14 1.31"}}, {"copies": 4, "per_nm²": 3.3, "each_further_copy_eV": {"rev-vdW-DF2": -0.36, "r²SCAN+rVV10": -0.42, "optB88-vdW": -0.47, "RPBE": 0.39, "range": "0.86 eV, 210% of their mean size (0.11 eV without RPBE)", "signs": "differ, but only by RPBE's"}, "mean_of_all_copies_eV": {"rev-vdW-DF2": -0.34, "r²SCAN+rVV10": -0.4, "optB88-vdW": -0.45, "RPBE": 0.4}, "in_rev-vdW-DF2": {"copies_by_their_bonds": {"O to 2 Mo": 4}, "bonds_to_the_slab_Å": {"O–Mo": "2.09 to 2.16"}, "to_the_nearest_other_copy_Å": "3.51 to 3.57", "mean_bader_charge_e": -0.65, "work_function_eV": 3.34, "largest_move_of_a_slab_atom_Å": 0.11, "the_last_copy's_wavenumbers_cm-1": "83 107 144 200 314 344 1011 1108 1131 1389 1411 1429 2755 2907 2947", "structure_Å": "C 0.83 6.46 2.46; O 0.16 5.93 1.33; C -3.92 10.47 2.51; O -4.29 9.83 1.29; C 8.61 5.22 2.40; O 8.12 6.01 1.32; C 4.48 3.71 2.35; O 3.72 3.07 1.33"}}, {"copies": 7, "per_nm²": 5.8, "each_further_copy_eV": {"rev-vdW-DF2": -0.41, "r²SCAN+rVV10": -0.47, "optB88-vdW": -0.54, "RPBE": 0.42, "range": "0.96 eV, 209% of their mean size (0.13 eV without RPBE)", "signs": "differ, but only by RPBE's"}, "mean_of_all_copies_eV": {"rev-vdW-DF2": -0.37, "r²SCAN+rVV10": -0.43, "optB88-vdW": -0.49, "RPBE": 0.41}, "in_rev-vdW-DF2": {"copies_by_their_bonds": {"O to 2 Mo": 7}, "bonds_to_the_slab_Å": {"O–Mo": "2.08 to 2.20"}, "to_the_nearest_other_copy_Å": "3.40 to 3.69", "mean_bader_charge_e": -0.65, "work_function_eV": 2.86, "largest_move_of_a_slab_atom_Å": 0.14, "the_last_copy's_wavenumbers_cm-1": "84 143 145 168 304 353 1013 1123 1136 1406 1428 1440 2876 2936 2940", "structure_Å": "C 10.19 1.73 2.41; O 10.07 2.65 1.34; C 7.33 6.35 2.38; O 8.19 5.97 1.32; C 2.12 0.19 2.48; O 1.64 -0.52 1.35; C 3.33 7.74 2.54; O 3.34 8.53 1.36; C -0.36 5.95 2.50; O 0.43 6.01 1.32; C 6.11 0.22 2.39; O 5.91 1.17 1.36; C 4.23 3.99 2.56; O 3.89 4.61 1.33"}}, {"copies": 8, "per_nm²": 6.7, "each_further_copy_eV": {"rev-vdW-DF2": -0.32, "r²SCAN+rVV10": -0.34, "optB88-vdW": -0.45, "RPBE": 0.54, "range": "0.99 eV, 240% of their mean size (0.13 eV without RPBE)", "signs": "differ, but only by RPBE's"}, "mean_of_all_copies_eV": {"rev-vdW-DF2": -0.36, "r²SCAN+rVV10": -0.42, "optB88-vdW": -0.48, "RPBE": 0.43}, "in_rev-vdW-DF2": {"copies_by_their_bonds": {"O to 2 Mo": 7, "O to 1 Mo": 1}, "bonds_to_the_slab_Å": {"O–Mo": "1.89 to 2.17"}, "to_the_nearest_other_copy_Å": "3.20 to 3.56", "mean_bader_charge_e": -0.63, "work_function_eV": 2.87, "largest_move_of_a_slab_atom_Å": 0.19, "the_last_copy_is_bonded": "O to 2 Mo", "the_last_copy's_wavenumbers_cm-1": "95 166 205 251 333 346 1029 1098 1132 1377 1415 1432 2668 2899 2956", "structure_Å": "C 7.13 6.43 2.30; O 8.09 6.08 1.32; C 8.37 3.11 3.46; O 8.40 2.94 2.07; C 3.74 9.00 2.49; O 3.35 8.31 1.31; C -3.59 10.10 2.47; O -4.18 9.52 1.32; C 4.21 3.99 2.54; O 3.86 4.62 1.32; C -0.34 6.09 2.53; O 0.41 6.04 1.32; C 0.20 10.46 2.41; O -0.05 11.33 1.33; C 0.08 2.43 2.32; O -0.52 1.62 1.34"}}, {"copies": 10, "per_nm²": 8.3, "each_further_copy_eV": {"rev-vdW-DF2": 0.05, "r²SCAN+rVV10": 0.07, "optB88-vdW": -0.1, "RPBE": 1.04, "range": "1.14 eV, 362% of their mean size (0.17 eV without RPBE)", "signs": "differ"}, "mean_of_all_copies_eV": {"rev-vdW-DF2": -0.28, "r²SCAN+rVV10": -0.32, "optB88-vdW": -0.41, "RPBE": 0.55}, "in_rev-vdW-DF2": {"copies_by_their_bonds": {"O to 2 Mo": 7, "O to 1 Mo": 3}, "bonds_to_the_slab_Å": {"O–Mo": "1.89 to 2.17"}, "to_the_nearest_other_copy_Å": "2.90 to 3.04", "mean_bader_charge_e": -0.59, "work_function_eV": 3.0, "largest_move_of_a_slab_atom_Å": 0.2, "the_last_copy_is_bonded": "O to 2 Mo", "the_last_copy's_wavenumbers_cm-1": "154 157 205 288 314 383 1013 1131 1134 1408 1425 1446 2882 2951 3007", "structure_Å": "C 2.23 8.46 3.40; O 1.91 8.65 2.06; C 7.93 5.85 2.61; O 7.80 6.27 1.26; C -0.91 1.61 2.62; O -0.39 1.60 1.31; C -3.73 10.29 2.46; O -4.19 9.67 1.27; C 4.57 3.81 2.20; O 3.70 3.13 1.32; C 1.43 4.14 3.36; O 1.00 4.31 2.04; C 7.95 2.74 3.43; O 8.23 2.88 2.07; C -0.69 6.72 2.65; O -0.93 7.13 1.32; C 5.70 0.45 2.56; O 5.82 1.15 1.33; C 5.28 7.89 2.44; O 4.57 7.41 1.31"}}, {"copies": 12, "per_nm²": 10.0, "each_further_copy_eV": {"rev-vdW-DF2": 1.08, "r²SCAN+rVV10": 1.01, "optB88-vdW": 0.95, "RPBE": 2.49, "range": "1.54 eV, 111% of their mean size (0.13 eV without RPBE)", "signs": "agree"}, "mean_of_all_copies_eV": {"rev-vdW-DF2": -0.05, "r²SCAN+rVV10": -0.1, "optB88-vdW": -0.18, "RPBE": 0.87}, "in_rev-vdW-DF2": {"copies_by_their_bonds": {"O to 2 Mo": 6, "O to 1 Mo": 4, "O to 3 Mo": 2}, "bonds_to_the_slab_Å": {"O–Mo": "1.90 to 2.44"}, "to_the_nearest_other_copy_Å": "2.83 to 2.96", "mean_bader_charge_e": -0.58, "work_function_eV": 3.0, "largest_move_of_a_slab_atom_Å": 0.33, "the_last_copy_is_bonded": "O to 1 Mo", "the_last_copy's_wavenumbers_cm-1": "158 177 227 236 260 395 1096 1118 1125 1411 1430 1434 2861 2909 2939", "structure_Å": "C 2.71 4.81 2.56; O 2.45 4.14 1.34; C 6.14 3.52 1.88; O 6.72 3.82 0.61; C 0.32 10.04 2.55; O 1.03 10.23 1.34; C -3.26 8.88 2.56; O -2.77 8.98 1.24; C -0.04 2.86 2.57; O -0.38 3.33 1.28; C -5.87 10.15 3.50; O -5.85 10.17 2.10; C 5.58 6.28 3.39; O 5.27 6.24 2.03; C 8.57 2.18 3.46; O 8.70 2.33 2.08; C -2.84 5.45 2.53; O -3.41 6.09 1.41; C 3.39 8.71 2.50; O 3.07 8.07 1.28; C 0.13 6.80 2.35; O -0.24 7.50 1.17; C 3.77 1.79 3.41; O 3.86 1.55 2.04"}}, {"copies": 14, "per_nm²": 11.6, "mean_of_all_copies_eV": {"rev-vdW-DF2": 0.28, "r²SCAN+rVV10": 0.23, "optB88-vdW": 0.16, "RPBE": 1.32}, "in_rev-vdW-DF2": {"copies_by_their_bonds": {"O to 2 Mo": 6, "O to 1 Mo": 4, "O to 3 Mo": 3, "C to 1 Mo; O to 2 Mo": 1}, "bonds_to_the_slab_Å": {"C–Mo": "2.68", "O–Mo": "1.92 to 2.36"}, "to_the_nearest_other_copy_Å": "2.55 to 2.98", "mean_bader_charge_e": -0.59, "work_function_eV": 3.03, "largest_move_of_a_slab_atom_Å": 1.13, "the_last_copy_is_bonded": "O to 2 Mo", "the_last_copy's_wavenumbers_cm-1": "191 238 285 353 378 433 1010 1146 1162 1424 1452 1475 2904 3004 3059", "structure_Å": "C 4.64 8.69 2.60; O 5.14 8.56 1.25; C 3.39 2.65 2.71; O 3.48 2.87 1.32; C 4.96 -0.23 2.28; O 5.41 0.75 1.37; C -1.09 1.52 1.90; O -1.45 2.66 1.20; C 6.00 6.22 3.85; O 6.25 6.51 2.52; C 0.57 3.49 3.36; O 0.97 3.49 2.03; C 5.89 3.89 1.79; O 5.91 4.49 0.48; C 3.07 5.85 1.86; O 3.64 5.74 0.55; C 1.85 8.60 3.58; O 1.81 8.71 2.19; C 7.65 1.45 2.78; O 7.88 1.42 1.39; C 0.08 6.36 2.64; O -0.07 5.91 1.31; C 8.95 4.64 2.50; O 8.42 4.48 1.21; C -2.61 7.55 3.51; O -2.56 7.42 2.12; C -4.22 9.86 2.54; O -4.12 10.38 1.22"}}, {"copies": 16, "per_nm²": 13.3, "mean_of_all_copies_eV": {"rev-vdW-DF2": 0.6, "r²SCAN+rVV10": 0.56, "optB88-vdW": 0.49, "RPBE": 1.71}, "in_rev-vdW-DF2": {"copies_by_their_bonds": {"O to 3 Mo": 8, "O to 1 Mo": 6, "O to 2 Mo": 1, "H to 1 Mo; O to 3 Mo": 1}, "bonds_to_the_slab_Å": {"H–Mo": "2.09", "O–Mo": "2.00 to 2.31"}, "to_the_nearest_other_copy_Å": "2.52 to 2.81", "mean_bader_charge_e": -0.6, "work_function_eV": 3.25, "largest_move_of_a_slab_atom_Å": 0.94, "the_last_copy_is_bonded": "H to 1 Mo; O to 3 Mo", "the_last_copy's_wavenumbers_cm-1": "236 298 365 383 400 499 971 1080 1156 1379 1416 1443 3016 3077 3199", "structure_Å": "C 1.67 9.23 3.98; O 1.36 9.32 2.64; C 6.13 7.95 1.77; O 5.85 8.57 0.51; C 2.68 6.92 1.65; O 2.00 7.26 0.43; C 8.71 2.44 3.52; O 8.64 2.41 2.13; C -5.32 10.19 3.68; O -5.05 10.42 2.33; C -0.30 2.49 2.55; O 0.13 2.44 1.18; C 6.04 1.46 2.41; O 5.85 0.73 1.18; C 4.60 5.83 3.48; O 4.73 5.39 2.17; C -0.34 7.39 2.79; O -0.45 7.77 1.40; C 7.12 4.71 2.58; O 6.94 4.39 1.19; C -2.45 9.93 2.52; O -2.41 9.69 1.11; C 1.09 4.84 3.51; O 1.10 4.75 2.12; C 3.28 3.02 2.58; O 3.72 2.86 1.25; C -1.82 4.98 1.57; O -2.38 5.58 0.41; C -3.12 7.17 3.69; O -3.02 7.27 2.32; C 9.57 -0.27 1.81; O 9.06 -0.64 0.52"}}, {"copies": 17, "per_nm²": 14.1, "mean_of_all_copies_eV": {"rev-vdW-DF2": 0.81, "r²SCAN+rVV10": 0.77, "optB88-vdW": 0.69, "RPBE": 1.92}, "in_rev-vdW-DF2": {"copies_by_their_bonds": {"O to 3 Mo": 8, "O to 1 Mo": 7, "O to 4 Mo": 1, "O to 2 Mo": 1}, "bonds_to_the_slab_Å": {"O–Mo": "1.99 to 2.53"}, "to_the_nearest_other_copy_Å": "2.44 to 2.74", "mean_bader_charge_e": -0.59, "work_function_eV": 3.33, "largest_move_of_a_slab_atom_Å": 1.75, "the_last_copy_is_bonded": "O to 3 Mo", "the_last_copy's_wavenumbers_cm-1": "290 327 380 435 440 512 960 1125 1144 1417 1439 1459 3054 3173 3255", "structure_Å": "C 5.92 1.45 2.39; O 5.76 0.75 1.15; C 3.95 9.92 1.41; O 3.09 9.63 0.30; C 2.87 6.99 1.51; O 2.07 7.31 0.37; C 8.58 2.08 3.44; O 8.54 2.18 2.05; C 5.06 6.46 3.42; O 5.21 6.09 2.10; C 1.53 4.94 3.51; O 1.35 4.83 2.13; C -2.05 9.63 2.47; O -2.42 9.27 1.16; C -6.10 9.96 4.02; O -5.89 10.51 2.76; C 2.26 1.40 3.90; O 2.16 1.65 2.51; C 6.74 8.31 1.74; O 6.78 9.15 0.57; C -2.86 6.96 3.80; O -2.78 7.05 2.43; C -0.38 2.89 2.90; O -0.07 2.72 1.49; C -1.84 4.79 1.57; O -2.38 5.41 0.41; C 7.21 4.66 2.59; O 7.01 4.34 1.20; C 3.94 3.75 2.47; O 4.37 3.56 1.12; C 1.68 9.12 3.94; O 1.55 9.34 2.58; C -0.12 7.19 2.72; O -0.35 7.67 1.39"}}], "denser_layers": "With 18 copies DFT's relaxations left no such layer: a copy rose out of contact with the slab (2 starts); a copy broke up (2 starts). Beyond 16 in the cell further copies bind over 3.5 eV more weakly than a lone one in rev-vdW-DF2, so those rows are forced packings. A real layer may saturate well before that, or take up more by rebuilding the face further.", "whether_the_methods_agree_on_further_copies": {"margin_eV": 0.05, "on_each_member's_sign": {"agree": 1, "disagree": 5}, "on_each_pair's_order": {"agree": 10, "disagree": 1, "too_close_to_tell": 4}}, "doubts": ["Some of these results are doubtful; see the notes after them."], "notes_on_the_results": {"doubts": ["With 14, 16, 17 in the cell, atoms of the slab move by up to 1.8 Å, which the listed structures don't show. So those energies include a lifting of atoms or a rebuilding of the face, which wasn't searched for itself. They can lie several eV a cell above the lowest, so no further copy's energy is listed between such a row and the next."]}, "run_times": ["a search for a fragment's layers with the learned potential PET-MAD (174 atoms): 9,305 s on 16 vCPUs (AMD EPYC).", "anneals by molecular dynamics, and relaxations with a learned potential, and not DFT, 10 runs (89 to 174 atoms): 102 to 153 s each on one shared H100.", "relaxations with a learned potential, and not DFT, 10 runs (89 to 174 atoms): 2 to 5 s each on one shared H100.", "rev-vdW-DF2 relaxation of a slab in our DFT code, 43 runs (84 to 174 atoms): 71 to 1,782 s each on 16 vCPUs (AMD EPYC, Intel Xeon).", "rev-vdW-DF2 single point on a slab in our DFT code, with a search for lower electronic states, 10 runs (84 to 164 atoms): 73 to 2,072 s each on 16 vCPUs (AMD EPYC, Intel Xeon).", "r²SCAN+rVV10 single point on a slab in our DFT code, with a search for lower electronic states, 10 runs (84 to 169 atoms): 220 to 1,218 s each on 16 vCPUs (AMD EPYC, Intel Xeon).", "optB88-vdW single point on a slab in our DFT code, with a search for lower electronic states, 10 runs (84 to 169 atoms): 70 to 242 s each on 16 vCPUs (AMD EPYC, Intel Xeon).", "RPBE single point on a slab in our DFT code, with a search for lower electronic states, 10 runs (84 to 169 atoms): 73 to 265 s each on 16 vCPUs (AMD EPYC, Intel Xeon).", "rev-vdW-DF2 force constants of an adsorbate by finite differences in our DFT code, 9 runs (89 to 169 atoms): 756 to 1,939 s each on 16 vCPUs (AMD EPYC, Intel Xeon).", "a run of our DFT code that needed more memory (169 atoms): 3,223 s on 16 vCPUs (Intel Xeon).", "rev-vdW-DF2 single point on a slab in our DFT code, with a search for lower electronic states (169 atoms): 600 s on 32 vCPUs (AMD EPYC)."]}